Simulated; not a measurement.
{"formula": "Ca3MgO", "space_group": "Pm-3m", "property": "relaxed structure and formation energy", "method": {"name": "r²SCAN", "program": "dft", "known_error": "On compounds other than oxides and halides in our tests, it missed measured formation enthalpies by 0.06 eV per atom and volumes by 1.6% on average. Its competing phases and elements may have used one too. Put on one zero, their energies agreed within 0.13 meV per atom in nine of ten, but about one magnetic run in fifty ended in another state."}, "notes": ["A learned potential took the relaxation's first steps, and DFT finished it. No distortion of lower symmetry was looked for, except any that an order of spins or orbitals brings, so the crystal may be unstable against one.", "The hull is built from a list of measured and predicted phases of these elements, in the same method. Most of those were relaxed by a learned potential and then loosely by DFT, which in a few left the potential's cell as it was.", "The states at the Fermi level are averaged over about 0.1 eV.", "The formation energy is relative to fcc Ca, hcp Mg and O₂ molecules.", "Our list of phases has no other structure of this formula, so none was compared."], "structure": {"cell": {"a": 4.959}, "sites": [["Ca", "3c", 0, 0.5, 0.5], ["Mg", "1a", 0, 0, 0], ["O", "1b", 0.5, 0.5, 0.5]], "relaxed_in": "r²SCAN", "before_relaxation": {"source": "a calculated one from the Alexandria database", "space_group": "Pm-3m", "cell": {"a": 4.982}, "sites": [["Ca", "3c", 0, 0.5, 0.5], ["Mg", "1a", 0, 0, 0], ["O", "1b", 0.5, 0.5, 0.5]]}}, "values": {"formation_energy_eV_per_atom": -1.243, "energy_above_hull_meV_per_atom": 84, "cohesive_energy_eV_per_atom": 3.4, "band_gap_eV": 0.0, "states_at_fermi_level_per_eV_per_atom": 0.52, "unenhanced_sommerfeld_coefficient_mJ_per_K2_per_mol_of_atoms": 1.23, "density_g_per_cm3": 2.19, "volume_Å3_per_atom": 24.39, "magnetic_order": "none", "dimensions_of_bonding": 3, "is_polar": false, "nearest_neighbours_Å": {"Ca–O": 2.48, "Ca–Mg": 3.51}, "neighbours": {"Ca": "2 O at 2.48 Å (180° apart), 8 Ca at 3.51 Å and 4 Mg at 3.51 Å", "Mg": "12 Ca at 3.51 Å [cuboctahedron]", "O": "6 Ca at 2.48 Å [OCa₆ octahedron]"}, "lowest_mixture_of_other_formulas": [{"formula": "CaO", "space_group": "Fm-3m", "share_of_atoms": 0.4, "formation_energy_eV_per_atom": -3.219, "structure_is_from": "the Materials Project"}, {"formula": "CaMg2", "space_group": "P6_3/mmc", "share_of_atoms": 0.3, "formation_energy_eV_per_atom": -0.131, "structure_is_from": "the Materials Project"}, {"formula": "Ca", "share_of_atoms": 0.3}], "energy_above_that_mixture_meV_per_atom": 84}, "notes_on_the_results": {"notes": ["No lower state came from starting with parallel or opposed spins. The first, coarse run had moments, which died in the relaxation."]}, "run_times": {"relaxation_and_ground_state": ["The learned potential PET-MAD, first guess at the structure, which DFT may not use (5 atoms): 11 s on 4 vCPUs (AMD EPYC).", "r²SCAN single point, 6 runs: from 3 s (5 atoms, 256 k-points, light settings) to 10 s (5 atoms, 5×5×5 k-mesh, spin-polarised) on 4 vCPUs, summing to 36 s.", "r²SCAN single point, 2 runs (10 atoms, 128 k-points, spin-polarised, light settings): 3 s each on one H100 GPU.", "r²SCAN relaxation (5 atoms, 500 k-points, spin-polarised, 4 steps): 3 s on one H100 GPU.", "r²SCAN relaxation (5 atoms, 500 k-points, spin-polarised, 4 steps): 10 s on 4 vCPUs (Intel Xeon 6975P-C).", "r²SCAN single point with band energies (5 atoms, 500 k-points, bands at 100 k-points): 19 s on 4 vCPUs (Intel Xeon).", "Together these used 5.1 vCPU-minutes and 8 s of an H100."]}}